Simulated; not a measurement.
{"formula": "HgCdCl4", "space_group": "C2/m", "property": "electric field gradients and quadrupole couplings", "method": {"name": "r²SCAN+rVV10", "program": "dft", "known_error": "These runs use's own PAW data, which differ from the ground state's."}, "notes": ["The gradients are for atoms at rest. Vzz is the tensor's principal value of largest size. A coupling is the size of eQVzz/h, for the isotope's tabulated quadrupole moment Q (Stone, IAEA, INDC(NDS)-0833, 2021). A site's number counts its element's sites in the structure's order.", "Spin–orbit coupling is left out, which can move the gradients at and beside Hg. In our tests it moved some heavy elements' by next to nothing, and Bi's in Bi₂Se₃ by over half.", "We haven't compared a gradient at Hg with measurement, so the known error doesn't cover it.", "The remaining notes are on the crystal's structure and ground state.", "The gap of a halide in r²SCAN+rVV10 is typically 25 to 35% too narrow, by our tests."], "values": {"sites": {"Hg": {"Vzz_1e21_V_per_m2": 4.39, "asymmetry": 0.16, "Vzz_axis": "at 63° to its shortest bond (to Cl)", "isotope": "201Hg", "quadrupole_coupling_size_MHz": 41.0, "highest_NQR_line_MHz": 20.6}, "Cd": {"Vzz_1e21_V_per_m2": 1.7, "asymmetry": 0.45}, "Cl1": {"Vzz_1e21_V_per_m2": -3.5, "asymmetry": 0.45, "isotope": "35Cl", "quadrupole_coupling_size_MHz": 6.92, "highest_NQR_line_MHz": 3.58}, "Cl2": {"Vzz_1e21_V_per_m2": -3.6, "asymmetry": 0.3, "isotope": "35Cl", "quadrupole_coupling_size_MHz": 7.11, "highest_NQR_line_MHz": 3.61}}}, "structure": {"cell": {"a": 13.402, "b": 3.858, "c": 6.7, "beta": 119.94}, "sites": [["Hg", "2a", 0, 0, 0], ["Cd", "2d", 0, 0.5, 0.5], ["Cl", "4i", 0.1246, 0, 0.4635], ["Cl", "4i", 0.3746, 0, 0.0464]], "relaxed_in": "r²SCAN+rVV10", "starting_structure": "a calculated one from the Alexandria database"}, "ground_state": {"method": "r²SCAN+rVV10", "program": "dft", "energy_above_hull_meV_per_atom": 16, "magnetic_order": "none"}, "notes_on_the_results": {"notes": ["The remaining notes are on the crystal's structure and ground state.", "The crystal's relaxation began in space group P2_1/c with 12 atoms in the primitive cell, and ended within 0.03 Å of the higher symmetry of space group C2/m."]}, "run_times": {"this_property": ["r²SCAN+rVV10 single point with electric field gradients (6 atoms, 240 k-points): 27 s on 4 vCPUs (Intel Xeon)."]}}